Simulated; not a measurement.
{"formula": "Sr2Cu3O5", "space_group": "Cmmm", "property": "relaxed structure and formation energy", "method": {"name": "r²SCAN", "program": "dft", "known_error": "On oxides and halides in our tests, it missed measured formation enthalpies by 0.07 eV per atom and volumes by 1% on average. Its competing phases and elements may have used one too. Put on one zero, their energies agreed within 0.13 meV per atom in nine of ten, but about one magnetic run in fifty ended in another state."}, "notes": ["A learned potential took the relaxation's first steps, and DFT finished it. No distortion of lower symmetry was looked for, except any that an order of spins or orbitals brings, so the crystal may be unstable against one.", "The hull is built from a list of measured and predicted phases of these elements, in the same method. Most of those were relaxed by a learned potential and then loosely by DFT, which in a few left the potential's cell as it was.", "In our tests the cohesive energies of 22 transition metals missed by 0.4 eV per atom on average, and a compound carries its elements' errors in proportion.", "A label such as Cu1 counts that element's sites, in the structure's order.", "The formation energy is relative to fcc Sr (ferromagnetic in r²SCAN, unlike the real metal; the moments lower that metal by about 8 meV per Sr atom), fcc Cu and O₂ molecules.", "Its gap is called direct or indirect in the zone of the magnetic cell, which is twice as large as the crystal's primitive cell and folds its bands.", "r²SCAN can choose the wrong magnetic order, or give one to a crystal that really has none."], "caution": "Some of these results are doubtful; see the notes after them.", "structure": {"cell": {"a": 3.916, "b": 19.346, "c": 3.473}, "sites": [["Sr", "4i", 0, 0.1017, 0], ["Cu", "2c", 0.5, 0, 0.5], ["Cu", "4j", 0, 0.3009, 0.5], ["O", "2d", 0, 0, 0.5], ["O", "4j", 0, 0.203, 0.5], ["O", "4j", 0, 0.3998, 0.5]], "relaxed_in": "r²SCAN", "before_relaxation": {"source": "a calculated one from the Materials Project", "space_group": "Cmmm", "cell": {"a": 3.914, "b": 19.391, "c": 3.475}, "sites": [["Sr", "4i", 0, 0.1012, 0], ["Cu", "2c", 0.5, 0, 0.5], ["Cu", "4j", 0, 0.3007, 0.5], ["O", "2d", 0, 0, 0.5], ["O", "4j", 0, 0.2031, 0.5], ["O", "4j", 0, 0.398, 0.5]]}}, "values": {"formation_energy_eV_per_atom": -1.699, "energy_above_hull_meV_per_atom": 7, "cohesive_energy_eV_per_atom": 4.65, "band_gap_eV": 0.6, "gap_is_direct": false, "least_direct_gap_eV": 0.99, "density_g_per_cm3": 5.63, "volume_Å3_per_atom": 13.16, "magnetic_order": "antiferromagnetic", "kind_of_order_is_decided_in_this_method": true, "net_moment_μB_per_formula_unit": 0.0, "dimensions_of_bonding": 3, "is_polar": false, "nearest_neighbours_Å": {"Cu–O": 1.89, "Sr–O": 2.62}, "neighbours": {"Sr": "8 O at 2.62 Å [distorted SrO₈ cube]", "Cu1": "4 O (2 at 1.94 and 2 at 1.96 Å) [CuO₄ square]", "Cu2": "4 O (1 at 1.89, 1 at 1.91 and 2 at 1.96 Å) [CuO₄ square]", "O1": "2 Cu at 1.96 Å (180° apart) and 4 Sr at 2.62 Å", "O2": "3 Cu (1 at 1.89 and 2 at 1.96 Å) and 2 Sr at 2.62 Å", "O3": "2 Cu at 1.91 and 1.94 Å (180° apart) and 4 Sr at 2.62 Å"}, "shortest_distances_of_other_pairs_Å": {"Cu–Cu": 2.78, "Sr–Cu": 3.22, "Sr–Sr": 3.47}, "lowest_mixture_of_other_formulas": [{"formula": "SrCuO2", "space_group": "Cmcm", "share_of_atoms": 0.8, "formation_energy_eV_per_atom": -1.941, "structure_is_from": "the Materials Project"}, {"formula": "CuO", "space_group": "C2/c", "share_of_atoms": 0.2, "formation_energy_eV_per_atom": -0.771, "structure_is_from": "the Materials Project"}], "energy_above_that_mixture_meV_per_atom": 7}, "notes_on_the_results": {"notes": ["Through its 8 O, Sr shares faces with 2 Sr, edges with 3 Sr and 8 Cu, and corners with 6 Sr and 2 Cu. Through its 4 O, Cu1 shares edges with 8 Sr, and corners with 4 Cu (Cu–O–Cu 180°). Through its 4 O, Cu2 shares edges with 4 Sr and 2 Cu, and corners with 2 Sr and 3 Cu (Cu–O–Cu 176 to 180°).", "Learned potentials relaxed some other structures of this formula and put them higher, and DFT didn't calculate them, so one may still be lower. The nearest is in space group Immm, and is estimated to lie about 40 meV per atom higher.", "The relaxed crystal is itself among the listed phases, one from the Materials Project, and the Materials Project or the COD lists a sample in its space group.", "Without a U, the gap in r²SCAN of a compound with moments on an open d shell can be several times too narrow."]}, "run_times": {"relaxation_and_ground_state": ["r²SCAN single point, 8 runs (10 atoms): from 11 s (200 k-points, light settings) to 49 s (200 k-points, spin-polarised, light settings) on 4 vCPUs, summing to 2.9 min.", "r²SCAN single point, 14 runs (spin-polarised): from 7 s (20 atoms, 120 k-points, light settings) to 16 s (20 atoms, 147 k-points) on 16 vCPUs (AMD EPYC), summing to 2.6 min.", "r²SCAN relaxation, 2 runs (spin-polarised): 14 s (10 atoms, 288 k-points, 5 steps) and 15 s (20 atoms, 72 k-points, 6 steps) on 16 vCPUs (AMD EPYC).", "r²SCAN single point with band energies, 3 runs (20 atoms, 147 k-points, spin-polarised): from 23 s (bands at 15 k-points) to 41 s (bands at 166 k-points) on 16 vCPUs, summing to 92 s.", "Together these used 85 vCPU-minutes."]}}